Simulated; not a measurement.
{"formula": "Sb2Se3", "space_group": "R-3m", "property": "a calculation that gave no result", "of": {"calculation": "the electrons' response", "settings": {"functional": "hse06"}}, "method": {"name": "the electrons' response in HSE06, for the crystal as relaxed in r²SCAN+rVV10", "program": "dft"}, "notes": ["The remaining notes are on the crystal's structure and ground state.", "With spin–orbit coupling a gap in r²SCAN+rVV10 is usually too narrow, so it needn't be nearer the real one than the gap without."], "caution": "The crystal's structure or ground state is in some doubt; see the notes after the results.", "structure": {"cell": {"a": 4.03, "c": 28.992}, "sites": [["Sb", "6c", 0, 0, 0.3981], ["Se", "3a", 0, 0, 0], ["Se", "6c", 0, 0, 0.2153]], "relaxed_in": "r²SCAN+rVV10", "starting_structure": "a calculated one from the Open Quantum Materials Database"}, "ground_state": {"method": "r²SCAN+rVV10", "program": "dft", "energy_above_hull_meV_per_atom": 17, "magnetic_order": "none"}, "notes_on_the_results": {"notes": ["The electrons, or their response, did not reach self-consistency.", "The remaining notes are on the crystal's structure and ground state.", "The crystal lies 17 meV per atom above another structure of this formula, a measured one (COD 1537807) in space group Pnma, whose strongest bonds, judged by their lengths, form chains.", "In r²SCAN+rVV10, a gap as narrow as this crystal's is often half the real one, or less."]}, "run_times": {"this_calculation": ["HSE06 single point (5 atoms, 100 k-points): 14 s on 16 vCPUs (AMD EPYC).", "HSE06 DFPT permittivity and Born charges with their ground state, with its SCF unconverged, 2 runs (5 atoms, 100 k-points): 8 to 11 s each on 16 vCPUs (AMD EPYC).", "Together these used 8.8 vCPU-minutes."]}}